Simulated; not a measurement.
{"formula": "La2TaVN5", "space_group": "P2_1", "property": "band gap", "method": {"name": "HSE06, without phonons or spin–orbit coupling", "program": "dft", "known_error": "In our tests on 44 magnetic insulators of 3d metals, HSE06 missed the measured gap, mostly an edge of absorption, by 0.7 eV on average, and was usually too wide."}, "notes": ["The least direct gap is taken within one spin.", "HSE06's band edges were sought on its k-mesh, at points where the ground state's bands lie at or near their edges, and where its own levels pointed to a narrower gap. So a place that symmetry doesn't fix is usually taken from those bands, and is only rough.", "HSE06 can open a false gap in a magnetic chalcogenide, pnictide or intermetallic compound of V, Cr, Fe, Co or Ni that is really a metal, or make a real gap far too wide: in one of our tests three times the measured one.", "HSE06 with spin–orbit coupling isn't set up here for magnets.", "Spin–orbit coupling, which is left out, may change this gap.", "Coordinates of k are in the reciprocal axes of the conventional cell.", "The remaining notes are on the crystal's structure and ground state.", "r²SCAN can give a metal moments that are too large, or that the real one lacks, and can choose the wrong order."], "caution": "The crystal's structure or ground state is in some doubt; see the notes after the results.", "values": {"band_gap_eV": 0.15, "gap_type": "indirect, but nearly direct", "valence_top_at": "near k = (0.42, 0.16, −0.52)", "conduction_bottom_at": "near k = (0.44, 0.26, −0.45)", "least_direct_gap_eV": 0.17, "least_direct_gap_at": "near k = (0.41, 0.18, −0.52)", "band_gap_with_spin_orbit_eV": null, "sizes_of_the_largest_moments_within_atomic_spheres_μB": {"V": 0.63}}, "structure": {"cell": {"a": 8.673, "b": 10.482, "c": 10.981, "beta": 94.35}, "sites": [["La", "2a", 0.0738, 0, 0.3499], ["La", "2a", 0.1065, 0.6298, 0.3343], ["La", "2a", 0.1449, 0.1292, 0.9125], ["La", "2a", 0.1677, 0.4869, 0.9003], ["La", "2a", 0.324, 0.9988, 0.6049], ["La", "2a", 0.3556, 0.6208, 0.5856], ["La", "2a", 0.3916, 0.127, 0.1623], ["La", "2a", 0.4212, 0.494, 0.1431], ["Ta", "2a", 0.001, 0.2932, 0.4198], ["Ta", "2a", 0.2448, 0.2914, 0.6553], ["Ta", "2a", 0.2679, 0.7748, 0.8396], ["Ta", "2a", 0.4824, 0.2889, 0.8921], ["V", "2a", 0.0534, 0.3668, 0.1681], ["V", "2a", 0.1933, 0.8672, 0.0821], ["V", "2a", 0.3246, 0.3616, 0.4053], ["V", "2a", 0.424, 0.8626, 0.346], ["N", "2a", 0.0553, 0.7883, 0.9658], ["N", "2a", 0.0754, 0.3036, 0.757], ["N", "2a", 0.1003, 0.9225, 0.7392], ["N", "2a", 0.1099, 0.1582, 0.5276], ["N", "2a", 0.1219, 0.0141, 0.1251], ["N", "2a", 0.1272, 0.5129, 0.1254], ["N", "2a", 0.1471, 0.6565, 0.7254], ["N", "2a", 0.1507, 0.4227, 0.5097], ["N", "2a", 0.181, 0.8061, 0.4873], ["N", "2a", 0.1828, 0.2817, 0.2817], ["N", "2a", 0.301, 0.7835, 0.2099], ["N", "2a", 0.3233, 0.303, 0.0045], ["N", "2a", 0.3485, 0.9221, 0.991], ["N", "2a", 0.3682, 0.017, 0.3767], ["N", "2a", 0.3691, 0.1555, 0.7831], ["N", "2a", 0.3777, 0.5151, 0.3701], ["N", "2a", 0.3783, 0.6554, 0.9597], ["N", "2a", 0.4036, 0.42, 0.7579], ["N", "2a", 0.4389, 0.802, 0.7386], ["N", "2a", 0.4448, 0.2796, 0.5335]], "relaxed_in": "r²SCAN", "starting_structure": "a calculated one from the Alexandria database"}, "ground_state": {"method": "r²SCAN", "program": "dft", "energy_above_hull_meV_per_atom": 49, "band_gap_eV": 0.0, "band_gap_with_spin_orbit_eV": 0.0, "magnetic_order": "ferrimagnetic", "kind_of_order_is_decided_in_this_method": false}, "notes_on_the_results": {"notes": ["At their nearest, the two edges' k-points lie 0.07 Å⁻¹ apart.", "Both edges belong to the spin of the negative moments.", "The remaining notes are on the crystal's structure and ground state.", "The crystal's relaxation began in space group Cmc2_1 with 18 atoms in the primitive cell, and didn't keep that symmetry.", "Its opposed V moments are equal, as in an antiferromagnet, and it counts as ferrimagnetic only because no symmetry relates their sites.", "Against the structure on which the magnetic orders were first compared, the lowest one's relaxation shifts atoms by up to 0.18 Å.", "The ground state's bands, in r²SCAN, touch or overlap only slightly, and that functional can close a real gap."]}, "run_times": {"this_property": ["HSE06 single point with band energies, 6 runs (72 atoms, 4 k-points, spin-polarised): from 5.0 min (bands at 11 k-points) to 7.9 min (bands at 15 k-points) on 32 vCPUs (AMD EPYC), summing to 39 min.", "PBEsol+U single point, 2 runs (72 atoms, 4 k-points, spin-polarised): 63 to 66 s each on 4 vCPUs (AMD EPYC).", "PBEsol+U search for the lowest filling of the orbitals (72 atoms, 4 k-points, spin-polarised, light settings): 18 min on 4 vCPUs (AMD EPYC).", "Together these used 22 vCPU-hours."]}}